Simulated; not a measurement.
{"formula": "Sr3ReH7", "space_group": "P6_3/mmc", "property": "electric field gradients and quadrupole couplings", "method": {"name": "r²SCAN", "program": "dft", "known_error": "In our tests on 74 crystals, 83 quadrupole couplings of various elements lay typically 10% from the measured ones, and within 25% four times in five, though small ones can be far off."}, "notes": ["The gradients are for atoms at rest. Vzz is the tensor's principal value of largest size. A coupling is the size of eQVzz/h, for the isotope's tabulated quadrupole moment Q (Stone, IAEA, INDC(NDS)-0833, 2021). A site's number counts its element's sites in the structure's order. The gradients are calculated with harder PAW data than usual, which can change the gradients at elements other than Re by about a tenth.", "Spin–orbit coupling is left out, which can move the gradients at and beside Re. In our tests it moved some heavy elements' by next to nothing, and Bi's in Bi₂Se₃ by over half.", "Our tests had no ²H.", "The remaining notes are on the crystal's structure and ground state.", "With spin–orbit coupling a gap in r²SCAN is usually too narrow, so it needn't be nearer the real one than the gap without."], "structure": {"cell": {"a": 5.494, "c": 12.96}, "sites": [["Sr", "2b", 0, 0, 0.25], ["Sr", "4f", "1/3", "2/3", 0.0624], ["Re", "2a", 0, 0, 0], ["H", "2c", "1/3", "2/3", 0.25], ["H", "12k", 0.1511, 0.3022, 0.5834]], "relaxed_in": "r²SCAN", "starting_structure": "a guess, made by putting other elements into another crystal's structure, and relaxing or resizing it with learned potentials"}, "values": {"sites": {"Sr1": {"Vzz_1e21_V_per_m2": -19.4, "asymmetry": 0.0, "isotope": "87Sr", "quadrupole_coupling_size_MHz": 143, "highest_NQR_line_MHz": 23.8}, "Sr2": {"Vzz_1e21_V_per_m2": 2.84, "asymmetry": 0.0, "isotope": "87Sr", "quadrupole_coupling_size_MHz": 20.9, "highest_NQR_line_MHz": 3.49}, "Re": {"Vzz_1e21_V_per_m2": 4.22, "asymmetry": 0.0, "Vzz_axis": "along c", "isotope": "187Re", "quadrupole_coupling_size_MHz": 198, "highest_NQR_line_MHz": 59.4}, "H1": {"Vzz_1e21_V_per_m2": 0.34, "asymmetry": 0.0, "isotope": "2H", "quadrupole_coupling_size_MHz": 0.023, "highest_NQR_line_MHz": 0.017}, "H2": {"Vzz_1e21_V_per_m2": 0.83, "asymmetry": 0.21, "isotope": "2H", "quadrupole_coupling_size_MHz": 0.057, "highest_NQR_line_MHz": 0.046}}}, "ground_state": {"method": "r²SCAN", "program": "dft", "energy_above_hull_meV_per_atom": 44, "magnetic_order": "none"}, "notes_on_the_results": {"notes": ["By Löwdin's projections, Re's d orbitals hold 6.54 electrons, and dxy + dx²−y² − (dxz + dyz)/2 − dz² is +0.10, with z along the axis of Vzz. These counts move charge from anions to cations, so they compare only between sites with like neighbours, and to about 0.03 electron. A positive imbalance makes Vzz more positive, but uneven p orbitals, which aren't counted, often outweigh it.", "The remaining notes are on the crystal's structure and ground state.", "At its size, the gap in r²SCAN is typically 20 to 40% too narrow, by our tests, and can be under half the real one."]}, "run_times": {"this_property": ["r²SCAN single point with electric field gradients (22 atoms, 147 k-points, 800 eV cutoff): 33 s on 4 vCPUs (Intel Xeon).", "r²SCAN single point (22 atoms, 147 k-points): 17 s on 4 vCPUs (Intel Xeon).", "Together these used 3.3 vCPU-minutes."]}}